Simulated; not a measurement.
{"formula": "TlPuTeO6", "space_group": "C2/m", "property": "refractive index and optical absorption", "method": {"name": "r²SCAN by independent particles, moved to HSE06's gap, without excitons, local fields, phonons or spin–orbit coupling", "program": "dft", "known_error": "We have no test on magnets, and in our tests on 54 other crystals with direct gaps over 1.2 eV, it missed the refractive index measured below the gap by 3% on average."}, "notes": ["Spin–orbit coupling, which is left out, splits a partly filled f shell, and may change the gap and this spectrum markedly.", "The onsets share the error of HSE06's gap. We have no test on such magnets, and in our tests on four magnetic dioxides of actinides HSE06 missed the measured gap by 0.3 eV on average.", "The remaining notes are on the crystal's structure and ground state.", "A partly filled 5f shell has several states in r²SCAN, and a calculation can end in one that is up to 0.1 eV per atom above the lowest, with another gap and another ranking of the magnetic orders. An order of the 5f electrons can distort a crystal far more here than it really does: in our tests it strained a cubic one by 3.5%.", "r²SCAN puts the filled 5f levels of plutonium too high and the empty ones too low, so the real gap may be much wider than r²SCAN's, as it was by 1.5 to 2 eV in our tests of three dioxides.", "r²SCAN can choose the wrong magnetic order, or give one to a crystal that really has none."], "caution": "The crystal's structure or ground state is in some doubt; see the notes after the results.", "values": {"refractive_index_at_long_wavelengths": 2.08, "electronic_permittivity": 4.32, "refractive_index_at_589_nm": 2.21, "refractive_index_at_589_nm_by_polarisation": {"at 18° from c": 2.07, "at 52° from a": 2.14, "along b": 2.41}, "birefringence_at_long_wavelengths": 0.186, "birefringence_at_589_nm": 0.34, "abbe_number": null, "onset_of_direct_absorption_at_1_per_μm_eV": 2.37, "onset_above_band_gap_eV": 0.2, "onset_of_direct_absorption_at_10_per_μm_eV": 2.81, "direct_absorption_at_589_nm_per_μm": 0, "efficiency_of_an_ideal_solar_cell_0.5_μm_thick_by_direct_absorption_percent": 13.5}, "structure": {"cell": {"a": 13.021, "b": 7.739, "c": 7.37, "beta": 124.35}, "sites": [["Tl", "4i", 0.3233, 0, 0.5361], ["Pu", "4e", 0.25, 0.25, 0], ["Te", "2a", 0, 0, 0], ["Te", "2c", 0, 0, 0.5], ["O", "4i", 0.06, 0, 0.3095], ["O", "4i", 0.3195, 0, 0.0804], ["O", "8j", 0.1215, 0.1758, 0.6633], ["O", "8j", 0.1207, 0.1767, 0.0779]], "relaxed_in": "r²SCAN", "starting_structure": "a calculated one from the Alexandria database"}, "ground_state": {"method": "r²SCAN", "program": "dft", "energy_above_hull_meV_per_atom": 70, "magnetic_order": "antiferromagnetic"}, "notes_on_the_results": {"notes": ["Every transition is moved up by 1.50 eV, which makes the least direct gap 2.29 eV, as in HSE06. The band gap in HSE06 is 2.17 eV, and without phonons nothing is absorbed between the two.", "The transition across r²SCAN's least direct gap is forbidden or nearly so: its Kane energy 2|p|²/m is under 0.01 eV. No transition at that point up to 3.0 eV higher has a mean Kane energy of 1 eV.", "Some polarisation reaches 1 per μm at 2.34 eV, and at 3.43 eV all of them do, a spread of 1.09 eV. The first polarisation lies at 62° from c and the last at 26° from a, 89° apart.", "Up to 9 eV, the mean ε₂, smoothed by 0.1 eV, has peaks of 1.8 at 2.9 eV, 4.0 at 6.8 eV and 4.9 at 8.8 eV.", "The mean index rises by 0.1703 from 656 to 486 nm, for an Abbe number of 7.1, which doesn't count, since the crystal absorbs at or near those wavelengths.", "Sunlight (AM1.5G) offers 11.1 mA/cm² above the band gap of 2.17 eV, of which a film 500 nm thick on a mirror, with no reflection at its front, absorbs 7.9 by direct transitions. With only the radiative loss of a perfect absorber with that gap, a film's efficiency would be 13.5%. That is as uncertain as the absorption near the edge.", "The shift exceeds the gap that it corrects, so the strength of the absorption near the edge is uncertain. Where that absorption is strong, the index is uncertain too, even at long wavelengths. In a magnet one shift for all transitions is crude, and those within an ion's own shell, which colour many such crystals, are missing. With Tl and Pu, spin–orbit coupling could lower the edge by anything from almost nothing to about 1.2 eV, and no value from this spectrum is corrected for that. If p, d or f levels of Tl, Pu and Te form a band edge, spin–orbit coupling mixes them, which can brighten a weak or forbidden transition, though not one that parity forbids, and can shrink the spread between polarisations. r²SCAN misplaces the f levels of Pu, so the transitions from or to them are unreliable.", "The remaining notes are on the crystal's structure and ground state.", "The crystal's relaxation began in space group Imma with 18 atoms in the primitive cell, and didn't keep that symmetry.", "The ground state's moments on plutonium are the spins alone, without the orbital moments that spin–orbit coupling brings. The real moments on plutonium, and their order, may be quite different, or they may vanish.", "The ground state's band edges weren't searched for again with spin–orbit coupling, so its gap with that may be too wide."]}, "run_times": {"this_property": ["HSE06 single point with band energies (36 atoms, 15 k-points, bands at 6 k-points, spin-polarised): 35 min on 32 vCPUs (Intel Xeon).", "PBEsol+U single point, 2 runs (36 atoms, 4 k-points, spin-polarised): 35 to 86 s each on 4 vCPUs (Intel Xeon).", "PBEsol+U search for the lowest filling of the orbitals (36 atoms, 4 k-points, spin-polarised, light settings): 4.1 min on 4 vCPUs (Intel Xeon).", "HSE06 single point with band energies, with its SCF unconverged, 2 runs (36 atoms, 15 k-points, bands at 6 k-points, spin-polarised): 4.3 to 8.1 min each on 32 vCPUs (Intel Xeon).", "r²SCAN single point with independent-particle optics, 2 runs (36 atoms, 64 k-points, spin-polarised): 9.7 min (1 k-point for the optics, 96 empty bands) and 2.0 h (171 empty bands, k·p interpolation between the k-points) on 16 vCPUs (Intel Xeon).", "Together these used 59 vCPU-hours."]}}